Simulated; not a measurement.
{"material": "FeAl on GaN(0001)", "family": "contacts to nitride semiconductors", "design": {"semiconductor": "GaN", "face": "(0001)", "contact": "FeAl"}, "method": "Our DFT code. The contact is strained by up to 7% to fit the semiconductor's face, in up to eight orientations. For each, the learned potential PET-MAD searches where the two crystals end and how their outer atoms lie. Cells are ranked by its interface energy plus its energy for straining 1 nm of the contact. The lowest four, of those within 0.4 J/m² of the lowest, are relaxed in r²SCAN with PAW at 480 eV. Each alternates semiconductor and contact, with no vacuum and two interfaces, which are searched separately. Unless the face is polar, its barrier is the mean of the two. The electrostatic potential in the semiconductor's middle places the bulk's HSE06 band edges against r²SCAN's Fermi level, and the result is the mean over the cells. A cell's k-mesh is shifted to leave out the zone's centre and its other high-symmetry points, so that r²SCAN's narrow gap holds the Fermi level back less. VASP supplied the edges' small steps from the k-mesh to the true extrema, and the valence edge's rise by spin–orbit coupling.", "check_against_measurements": {"summary": "This method failed its comparison with measurements on such contacts. Against published electron barriers of 13 contacts on GaN and AlN, it was 1.16 eV off (root mean square), though studies of n-type and p-type layers differ by more than that among themselves. Within one study, the difference between two contacts was 1.00 eV off, which is worse than the 0.42 eV of predicting none. AlGaN₂, BN, most compounds and interface energies are unchecked. That comparison came before the search was made to favour stoichiometric faces, and a rerun of most of its cases was still worse than predicting none. The calculated gaps of GaN and AlN are 3.15 and 5.61 eV, against a measured 3.43 (Liu et al., MRS Proceedings) and 6.02 (Physical Review B 82, 075208, 2010). So these values are this method's, and aren't known to be a real contact's.", "properties": {}}, "no_result": "1 of its 1 cells gave no result, as their electrons didn't reach self-consistency, their distances or energies were impossible, or their runs were lost.", "run_times": ["structure search with the learned potential PET-MAD, 5 runs (110 to 222 atoms): 631 to 1,717 s each on 16 vCPUs (AMD EPYC, Intel Xeon)."]}